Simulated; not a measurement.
{"formula": "Zr2Mn4P3", "space_group": "P-62m", "property": "relaxed structure and formation energy", "method": {"name": "r²SCAN", "program": "dft", "known_error": "On magnetic metals in our tests, it missed measured formation enthalpies by 0.08 eV per atom and volumes by 2% on average. Its competing phases and elements may have used any of our builds. Put on one zero, their energies agreed within 0.13 meV per atom in nine of ten, but about one magnetic run in fifty ended in another state."}, "notes": ["A learned potential took the relaxation's first steps, and DFT finished it. No distortion of lower symmetry was looked for, except any that an order of spins or orbitals brings, so the crystal may be unstable against one.", "The hull is built from a list of measured and predicted phases of these elements, in the same method. Most of those were relaxed by a learned potential and then loosely by DFT, which in a few left the potential's cell as it was.", "In our tests the cohesive energies of 22 transition metals missed by 0.4 eV per atom on average, and a compound carries its elements' errors in proportion.", "The states at the Fermi level are averaged over about 0.1 eV.", "A label such as Zr1 counts that element's sites, in the structure's order.", "Our list of phases has no other structure of this formula, so none was compared.", "A non-collinear magnetic order, of which none was calculated, may be lower.", "r²SCAN can give a metal moments that are too large, or that the real one lacks, and can choose the wrong order."], "caution": "Some of these results are doubtful; see the notes after them.", "values": {"formation_energy_eV_per_atom": -0.906, "energy_above_hull_meV_per_atom": 26, "cohesive_energy_eV_per_atom": 4.73, "band_gap_eV": 0.0, "states_at_fermi_level_per_eV_per_atom": 0.44, "unenhanced_sommerfeld_coefficient_mJ_per_K2_per_mol_of_atoms": 1.03, "density_g_per_cm3": 6.56, "volume_Å3_per_atom": 13.92, "magnetic_order": "antiferromagnetic", "kind_of_order_is_decided_in_this_method": true, "net_moment_μB_per_formula_unit": 0.0, "dimensions_of_bonding": 3, "is_polar": false, "nearest_neighbours_Å": {"Mn–P": 2.19, "Zr–P": 2.64}, "neighbours": {"Zr1": "6 P at 2.79 Å, 9 Mn (6 at 3.16 and 3 at 3.26 Å) and 2 Zr at 3.58 Å [ZrP₆ trigonal prism]", "Zr2": "5 P (1 at 2.64 and 4 at 2.66 Å) and 8 Mn (2 at 2.86, 4 at 2.88 and 2 at 2.90 Å)", "Zr3": "6 P (2 at 2.72 and 4 at 2.82 Å), 10 Mn at 2.81 to 3.24 Å and 2 Zr at 3.58 Å [ZrP₆ trigonal prism]", "Mn1": "3 P at 2.19 Å and 6 Zr at 2.81 Å [MnP₃ trigonal plane]", "Mn2 and Mn3": "4 P at 2.30 to 2.45 Å, 4 Mn at 2.57 to 2.59 Å and 4 Zr at 2.86 to 3.26 Å [MnP₄ tetrahedron, angles 98 to 115°]", "Mn4": "4 P (1 at 2.35, 2 at 2.43 and 1 at 2.46 Å), 3 Mn (2 at 2.57 and 1 at 2.79 Å) and 5 Zr (2 at 2.88, 2 at 3.16 and 1 at 3.24 Å) [MnP₄ tetrahedron, angles 95 to 117°]", "P1": "5 Mn (1 at 2.19, 2 at 2.30 and 2 at 2.37 Å) and 4 Zr at 2.82 Å", "P2": "6 Mn (2 at 2.35 and 4 at 2.43 Å) and 3 Zr (1 at 2.64 and 2 at 2.72 Å)", "P3": "5 Mn at 2.35 to 2.46 Å and 4 Zr (2 at 2.66 and 2 at 2.79 Å)"}, "lowest_mixture_of_other_formulas": [{"formula": "ZrMn5P3", "space_group": "P2_1/m", "share_of_atoms": 0.5, "formation_energy_eV_per_atom": -0.767, "structure_is_by_analogy": true}, {"formula": "ZrMnP", "space_group": "Pnma", "share_of_atoms": 0.5, "formation_energy_eV_per_atom": -1.096, "structure_is_from": "the Materials Project"}], "energy_above_that_mixture_meV_per_atom": 26}, "structure": {"cell": {"a": 12.711, "c": 3.582}, "sites": [["Zr", "2c", "1/3", "2/3", 0], ["Zr", "3f", 0.46, 0, 0], ["Zr", "3g", 0.8292, 0, 0.5], ["Mn", "1a", 0, 0, 0], ["Mn", "3g", 0.285, 0, 0.5], ["Mn", "6j", 0.1699, 0.3711, 0], ["Mn", "6k", 0.1267, 0.6625, 0.5], ["P", "3f", 0.1721, 0, 0], ["P", "3f", 0.6676, 0, 0], ["P", "6k", 0.1694, 0.4943, 0.5]], "relaxed_in": "r²SCAN", "before_relaxation": {"source": "a calculated one from the Materials Project", "space_group": "P-62m", "cell": {"a": 12.635, "c": 3.585}, "sites": [["Zr", "2c", "1/3", "2/3", 0], ["Zr", "3f", 0.4556, 0, 0], ["Zr", "3g", 0.8284, 0, 0.5], ["Mn", "1a", 0, 0, 0], ["Mn", "3g", 0.2838, 0, 0.5], ["Mn", "6j", 0.1743, 0.3727, 0], ["Mn", "6k", 0.1255, 0.6574, 0.5], ["P", "3f", 0.174, 0, 0], ["P", "3f", 0.6634, 0, 0], ["P", "6k", 0.1705, 0.4911, 0.5]]}}, "notes_on_the_results": {"notes": ["Through its 6 P, Zr1 shares faces with 2 Zr, edges with 3 Zr and 9 Mn, and corners with 6 Zr (Zr–P–Zr 142°) and 12 Mn. Through its 5 P, Zr2 shares edges with 4 Zr and 8 Mn, and corners with 6 Zr (Zr–P–Zr 139 to 142°) and 10 Mn. Through its 6 P, Zr3 shares faces with 2 Zr, edges with 2 Zr and 10 Mn, and corners with 6 Zr (Zr–P–Zr 134 to 139°) and 12 Mn. Through its 3 to 4 P, each Mn shares edges with 4 to 6 Zr and 0 to 4 Mn, and corners with 0 to 8 Zr and 8 to 12 Mn (Mn–P–Mn 95 to 141°).", "The formation energy is relative to ω-Zr (lower in r²SCAN than its usual form), antiferromagnetic δ-Mn (lower in r²SCAN than its usual form) and black P (measured enthalpies usually start from red P or else from white P, which lies higher).", "The relaxed crystal is itself among the listed phases, one from the Materials Project, and the Materials Project or the COD lists a sample in its space group.", "In its magnetic order, a distortion shifts atoms by up to 0.02 Å, which is averaged out in the structure that is given."]}, "run_times": {"relaxation_and_ground_state": ["The learned potential PET-OMat, first guess at the structure, which DFT may not use (36 atoms): 9 s on 4 vCPUs (AMD EPYC).", "r²SCAN single point (36 atoms, 28 k-points, spin-polarised): 97 s on 4 vCPUs (AMD EPYC).", "r²SCAN single point, 92 runs: from 21 s (36 atoms, 99 k-points, light settings) to 4.0 min (72 atoms, 112 k-points, spin-polarised) on 16 vCPUs (AMD EPYC), summing to 2.1 h.", "r²SCAN relaxation (36 atoms, 99 k-points, spin-polarised, 9 steps): 18 min on 16 vCPUs (AMD EPYC).", "r²SCAN single point, 4 runs (36 atoms, spin-polarised): from 1.8 min (99 k-points, light settings) to 12 min (28 k-points) on 16 vCPUs (AMD EPYC), summing to 26 min.", "r²SCAN relaxation, 5 runs (spin-polarised): from 2.0 min (36 atoms, 99 k-points, 5 steps) to 4.6 min (72 atoms, 48 k-points, 5 steps) on 16 vCPUs (AMD EPYC), summing to 14 min.", "r²SCAN single point with band energies (72 atoms, 112 k-points, bands at 68 k-points, spin-polarised): 8.6 min on 16 vCPUs (AMD EPYC).", "Together these used 52 vCPU-hours."]}}